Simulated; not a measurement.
{"formula": "Y3Al5O12", "space_group": "Ia-3d", "property": "relaxed structure and ground state", "method": {"name": "PBE0", "program": "dft", "in_general": "The crystal is relaxed with density functional theory in a plane-wave PAW code, using PBE0, a hybrid functional with a quarter of exact exchange, with spin. DFT starts from a learned potential's guess (PET-MAD or PET-OMat) where that lies near the starting structure, and from the starting structure too where the guess goes far. A few collinear magnetic orders are tried wherever a moment survives, and the relaxation keeps the starting symmetry unless such an order lowers it. All this is at 0 K, for perfectly ordered crystals, without zero-point energy, spin–orbit coupling, a Hubbard U or long-range dispersion forces. Here r²SCAN relaxes each crystal first and searches its magnetic orders. PBE0 then relaxes it again on a coarser k-mesh, and its energy is corrected to the usual mesh by the change that r²SCAN shows between the two. In HSE06, where we tested it, that leaves an error of about 2 meV per atom in an insulator, and up to 20 in a metal. Where both functionals give a crystal no moments and a gap of over 0.15 eV, and r²SCAN shows that the coarser mesh displaces its structure, that is corrected in the same way."}, "structure": {"cell": {"a": 11.994}, "sites": [["Y", "24c", 0.125, 0, 0.25], ["Al", "16a", 0, 0, 0], ["Al", "24d", 0.375, 0, 0.25], ["O", "96h", 0.0304, 0.0504, 0.6491]], "relaxed_in": "PBE0", "starting_structure": "a measured one from the Crystallography Open Database", "before_relaxation": {"space_group": "Ia-3d", "cell": {"a": 12}, "sites": [["Y", "24c", 0.125, 0, 0.25], ["Al", "16a", 0, 0, 0], ["Al", "24d", 0.375, 0, 0.25], ["O", "96h", 0.0303, 0.0506, 0.6488]]}}, "values": {"volume_Å3_per_atom": 10.78, "density_g_per_cm3": 4.57, "formation_energy_eV_per_atom": -3.437, "band_gap_eV": 7.05, "least_direct_gap_eV": 7.05, "magnetic_order": "none"}, "measured": ["Measured at an unlisted temperature: a = 12.000 Å (Dobrzycki et al., Inorganic Chemistry, 2004; COD 4312143). The relaxed volume is 0.1% smaller. In the measured cell, the relaxed fractional coordinates put every atom within 0.01 Å of its measured place."], "notes_on_the_results": {"notes": ["Relaxed Y₃Al₅O₁₂: space group Ia-3d, 80 atoms in the primitive cell, 10.78 Å³ per atom, 4.57 g/cm³", "Neighbours: Y has 8 O (4 at 2.30 and 4 at 2.44 Å). Al1 has 6 O at 1.92 Å [AlO₆ octahedron, angles 87 to 93°]. Al2 has 4 O at 1.77 Å [AlO₄ tetrahedron, angles 100 to 114°]. O has 2 Al at 1.77 and 1.92 Å (131° apart) and 2 Y at 2.30 and 2.44 Å. The shortest Y–Al distance is 3.00 Å, Al–Al 3.35 Å and Y–Y 3.67 Å.", "Formation energy: −3.437 eV per atom, from hcp Y (space group P6_3/mmc, ferromagnetic in the lowest state that our search found in PBE0, unlike the real metal), fcc Al (space group Fm-3m) and O₂ molecules.", "Magnetism: no moments.", "r²SCAN had relaxed the crystal to 10.83 Å³ per atom.", "Band gap (PBE0): 7.05 eV, direct, at Γ. On this structure r²SCAN's gap is 5.13 eV, and direct."]}, "run_times": {"this_calculation": ["The learned potential PET-MAD, first guess at the structure, which DFT may not use (80 atoms): 15 s on 4 vCPUs (AMD EPYC).", "r²SCAN single point, 3 runs (80 atoms): from 12 s (3×3×3 k-mesh, spin-polarised) to 30 s (4×4×4 k-mesh) on 16 vCPUs, summing to 56 s.", "r²SCAN single point (80 atoms, 2×2×2 k-mesh): 15 s on 4 vCPUs (AMD EPYC).", "r²SCAN relaxation (80 atoms, 3×3×3 k-mesh, 5 steps): 9 s on 16 vCPUs (AMD EPYC).", "PBE0 relaxation (80 atoms, 2×2×2 k-mesh, 5 steps): 66 s on 32 vCPUs (AMD EPYC).", "r²SCAN single point with band energies, 3 runs (80 atoms, 3×3×3 k-mesh): from 10 s (bands at 8 k-points) to 10 s (bands at 2 k-points) on 16 vCPUs, summing to 30 s.", "PBE0 single point (80 atoms, 2×2×2 k-mesh): 32 s on 16 vCPUs (AMD EPYC).", "Together these used 71 vCPU-minutes."]}}